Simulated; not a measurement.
{"property": "core-level binding energies and their shifts (XPS)", "surface": "TiN(111), with a full layer of O in the places of the next N, and H on one O in three", "species": "What this step leaves on the surface.", "step": "First ligand exchange, on TiN(111), with a full layer of O in the places of the next N, and H on one O in three: TiCl₄ binds at O–H and loses Cl as HCl", "equation": "O–H* + TiCl₄ → O–TiCl₃* + HCl", "notation": "A star marks what is bound to the surface.", "molecules": ["TiCl₄, titanium tetrachloride", "HCl, hydrogen chloride"], "series": ["Core levels after a step on several surfaces: TiCl₄ binds at X–H and loses Cl as HCl, changing the surface", "Core levels after a step on TiN(111), with a full layer of O in the places of the next N, and H on one O in three: MCl₄ binds at O–H and loses Cl as HCl, changing the central atom M", "Core levels after a step on TiN(111), with a full layer of O in the places of the next N, and H on one O in three: TiL₄ binds at O–H and loses L as HL, changing the ligand L"], "slab": "The slab was cut from the bulk crystal, with 7 atomic layers, of which 4 are Ti. The lowest 3 are held at the bulk's places. A held layer of O covers its back. Here its cell has 49 Ti, 36 N, 24 O, 3 H and 3 Cl in all, on 0.93 nm², which makes 1.08 of the added species per nm². The full, ordered layer is an idealised ending.", "definition": "A binding energy is the energy that takes one electron out of that atom's core shell, with the other electrons relaxed and the nuclei held, as in the main line of an X-ray photoelectron spectrum (XPS). It counts from the Fermi level. For a shift from a gas, the clean face's work function is added. A shift is this line less the other, so that a positive one is a higher binding energy. Its initial-state part is the change in the depth of the shell's Kohn–Sham level without a hole, and its final-state part is the rest, which is negative where the hole is better screened. Satellites, multiplets and vibrations are left out.", "method": "Plane-wave PAW DFT in VASP 6.6.1, in r²SCAN, RPBE and PBEsol, all on that one structure, with a cutoff of 450 eV, real-space projectors, Gaussian smearing of 0.15 eV, a shifted 3×3 mesh, and the Coulomb kernel cut off across the vacuum. The PAW files are Ti_sv, N_GW, O, H and Cl_GW. Each energy is the difference of two self-consistent total energies, with and without the hole (ΔSCF). The hole is spherical and has no spin, and the rest of the core is frozen. The runs have no spin. The electron goes to the Fermi level. Our own classical correction, for a charge and its mirror image with the calculated dipole, takes out the repulsion of the hole's periodic images. Charges are Bader's, from critic2, and count the hole's own. They're only a rough guide to a shift, since a hole makes its atom's basin swell, and the border between two atoms of one element moves easily. So a species' gain of Bader electrons overstates what the hole draws from the slab, most of all where its atom is bonded to the surface. A bond here is a distance within about 0.4 Å of the sum of two covalent radii.", "scale": "The calculation gives only differences, so each functional is made to match one measured line of each element, which no shift depends on: Ti 2p3/2 at 453.8 eV from the Fermi level in titanium (as given by the X-Ray Data Booklet); Cl 2p3/2 at 207.39 eV in HCl gas (as given by Beach, 1985); O 1s at 539.9 eV in H2O gas (as given by Ozaki et al., 2016); N 1s at 405.52 eV in NH3 gas (as given by Jana and Herbert, 2023).", "known_errors": "Our lab check was on faces of metals, clean and with atoms or small molecules. r²SCAN missed 19 measured shifts of the substrate's own top atoms by 0.07 eV on average, or 20% of their mean size (RPBE by 0.06 eV and PBEsol by 0.06 eV), and by 0.1 at most, and had the right sign in 15 of the 15 of 0.2 eV or more. It missed 34 binding energies by 0.20 eV on average, or 0.05% (RPBE by 0.26 eV and PBEsol by 0.27 eV), and by 0.7 at most. In a change of those from one species or surface to another it missed by 0.29 eV, or 23% of the changes' mean size. That met our own marks. It had no case like this one, with such a species on this sort of substrate, so these values' errors may be larger. A transition metal's own line in a compound is less sure: r²SCAN missed 6 measured shifts of Ti, Cr, Fe and Co between gases by 0.45 eV on average, or 18% (HSE06 by 0.30 eV). The scale of Ti is set in a metallic crystal, and carries over to other materials less well. On such scales r²SCAN's binding energies of gases were off from measurements by -0.1 to +0.1 eV for Sn, -1.2 to -0.3 eV for Ti, -1.1 to -0.3 eV for Cr, +0.3 to +0.4 eV for Fe and +0.2 to +0.9 eV for Co (at most 0.3%), and no other element was tested. A distance between such a line and another element's has that error too, and shifts between like compounds should be surer. On the molecules by which we chose the PAW files, r²SCAN's shifts differed on average from those of all-electron PySCF, whose whole core relaxes, by 0.09 eV for Ti (3%; 3 molecules; 0.10 eV in the final-state part alone), 0.09 eV for Cl (3%; 7 molecules; 0.03 eV in the final-state part alone), 0.03 eV for O (2%; 8 molecules; 0.05 eV in the final-state part alone) and 0.04 eV for N (1%; 8 molecules; 0.02 eV in the final-state part alone). In tests on Al, Cu or Ru, a line moved by 0.02 eV on average and 0.07 at most with the holes twice as far apart, at the same coverage (6 holes, in PBEsol); by 0.01 eV on average and 0.02 at most with a finer k-mesh (6 holes, in PBEsol); by 0.04 eV on average and 0.14 at most with a cutoff of 600 eV and exact projectors (6 holes, in r²SCAN). At the top of a tall species the holes' distance moved one by 0.11 eV. No thicker slab of a metal was tested. No shift of a surface species from a free molecule was checked against measurements, and such a one also has the error of the face's vacuum level. The lines are for this coverage, and include the field of the species in the other cells. In three PBEsol tests outside metals, a quarter of the coverage moved a line by 0.14 to 0.37 eV, or 14 to 27% of the species' change to the vacuum level. A line also depends on its structure: bonds 0.02 Å shorter moved one molecule's Hf 4f by 0.22 eV.", "substrate": {"about": "Its own lines are of a hole in a supercell of 128 atoms of the bulk crystal, at the slab's calculated lattice. The scales' crystals have lattices of their own, so even a pure metal's line can differ a little from the one that sets its scale.", "binding_energy_eV": {"Ti 2p3/2": {"r²SCAN": 454.73, "RPBE": 454.75, "PBEsol": 454.76}, "N 1s": {"r²SCAN": 397.22, "RPBE": 397.22, "PBEsol": 397.43}}, "clean_face's_work_function_eV": {"r²SCAN": 3.48, "RPBE": 3.35, "PBEsol": 3.56}, "work_function_with_the_species_in_r²SCAN_eV": 5.45}, "lines": [{"line": "Ti 2p3/2", "atom": "Ti1", "which_is": "Ti in Cl3Ti, bonded to 3 Cl, and to 3 O of the surface", "atoms_like_it_with_itself": 1, "bond_lengths_ang": {"Cl": [2.22, 2.22, 2.32], "surface O": [2.09, 2.16, 2.16]}, "height_over_the_clean_face's_outermost_heavy_atom_ang": 1.4, "doubt": "So cases with and without spin compare poorly.", "binding_energy_eV": {"RPBE": 456.01, "PBEsol": 455.99}, "shifts": [{"from": "the substrate's own line", "eV": {"RPBE": 1.26, "PBEsol": 1.23}, "initial-state_part_in_r²SCAN_eV": 1.71, "final-state_part_in_r²SCAN_eV": -0.26}, {"from": "free TiCl4's Ti bonded to 4 Cl", "eV": {"RPBE": -5.23, "PBEsol": -5.01}, "initial-state_part_in_r²SCAN_eV": -1.43, "final-state_part_in_r²SCAN_eV": -3.87}], "in_r²SCAN": {"bader_charge_without_and_with_the_hole_e": [2.11, 1.73], "species'_gain_of_bader_electrons_with_the_hole": 1.23, "correction_for_the_hole's_images_already_included_eV": 0.0}}, {"line": "Cl 2p3/2", "atom": "Cl2", "which_is": "Cl in Cl3Ti, bonded to Ti", "atoms_like_it_with_itself": 3, "bond_lengths_ang": {"Ti": [2.22]}, "height_over_the_clean_face's_outermost_heavy_atom_ang": 2.6, "binding_energy_eV": {"r²SCAN": 197.92, "RPBE": 197.93, "PBEsol": 197.95}, "shifts": [{"from": "free TiCl4's Cl bonded to Ti", "eV": {"r²SCAN": -4.62, "RPBE": -4.63, "PBEsol": -4.52}, "initial-state_part_in_r²SCAN_eV": -2.44, "final-state_part_in_r²SCAN_eV": -2.18}], "in_r²SCAN": {"bader_charge_without_and_with_the_hole_e": [-0.52, 0.04], "species'_gain_of_bader_electrons_with_the_hole": 0.69, "correction_for_the_hole's_images_already_included_eV": -0.06}}, {"line": "O 1s", "atom": "O3", "which_is": "surface O bonded to 3 Ti, and to Ti of the species", "atoms_like_it_with_itself": 3, "bond_lengths_ang": {"Ti": [2.03, 2.03, 2.06], "species Ti": [2.16]}, "height_over_the_clean_face's_outermost_heavy_atom_ang": 0.0, "binding_energy_eV": {"r²SCAN": 530.58, "RPBE": 530.45, "PBEsol": 530.68}, "in_r²SCAN": {"bader_charge_without_and_with_the_hole_e": [-1.28, -0.84], "correction_for_the_hole's_images_already_included_eV": 0.0}}], "agreement_of_the_functionals": {"shifts_whose_sign_they_agree_on": 3, "shifts_whose_sign_they_disagree_on": 0, "their_mean_span": "0.21 eV, or 5% of the shifts' mean size"}, "clean_face's_top_atoms'_binding_energies_in_r²SCAN_eV": ["O bonded to H and 3 Ti, 0.0 Å deep: 532.67", "Ti bonded to 3 O and 3 N, 1.1 Å deep: 455.04", "O bonded to 3 Ti, 0.1 Å deep: 530.14", "Ti bonded to 6 N, 3.6 Å deep: 454.60"], "structure": {"about": "In Å, with z along the outward normal. The atoms with lines are numbered, and the rest of the species and the slab's nearest atoms follow.", "cell_ang": [[10.347, 0.0, 0.0], [-5.174, 8.961, 0.0], [0.0, 0.0, 22.0]], "atoms": ["Ti1 0.00 0.00 0.00", "Cl2 -0.86 1.68 1.17", "O3 0.84 -1.39 -1.43", "Cl 2.03 0.00 1.11", "Cl -0.87 -1.68 1.17", "H 3.25 0.00 -0.47", "Ti -0.85 -1.55 -2.54", "Ti 1.73 0.00 -2.62", "Ti 1.76 -2.88 -2.51", "O -1.54 0.00 -1.41", "O 0.84 1.39 -1.43", "N 0.02 0.00 -3.75", "N 0.04 -3.00 -3.71", "N 2.64 -1.49 -3.73", "O 3.48 0.00 -1.44", "O -1.69 -3.00 -1.54", "O 3.47 -2.97 -1.52", "O 0.88 -4.47 -1.39", "Ti -0.85 1.55 -2.54", "O -1.69 3.00 -1.54", "H 0.88 -4.45 -0.43", "Ti 0.90 -1.50 -4.97"]}, "run_times": ["the ground state of a slab in VASP, in PBEsol and then RPBE and then r²SCAN (115 atoms): 2,660 s on 16 vCPUs (AMD EPYC).", "a core hole of a slab in VASP, in PBEsol and then RPBE and then r²SCAN, 3 runs (115 atoms): 1,755 to 2,736 s each on 16 vCPUs (Intel Xeon)."]}